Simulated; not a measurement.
{"material": "amorphous SiO₂/largely crystalline HfO₂ with an oxide layer of 75% Ca and 25% Sc", "family": "dipole layers between amorphous silica and largely crystalline hafnia", "design": {"dopant": "Ca", "codopant": "Sc", "share": 25}, "added_cations_1e14_per_cm2": {"Ca": 5.44, "Sc": 1.81}, "method": "Learned potentials made this structure. NEP89 quenched the two films, and PET-MAD relaxed them, and then, with every mass set to 25 u, melted the middle of the stack at 5000 K, held it at 3200 K for 4.5 ps, cooled it to 1400 K in 9 ps and then to 100 K, and relaxed it. r²SCAN at 500 eV (PAW, Γ point, dipole correction) then relaxed it for up to 12 steps, towards 0.12 eV/Å. Atoms tagged 0 stayed where the potentials put them, and those tagged 2 moved as one body. The undoped stacks' and crystalline oxides' values were calculated beforehand in the DFT code, with the same PAW files. A threshold shift is the vacuum step of a blank, which is the same stack with a layer of HfO₂, less this stack's.", "check_against_measurements": "This method missed its check: for six elements, differences between mean shifts were 0.32 V off, where 0.25 was allowed and predicting no change gives 0.44. That supports a large change's direction, and not its size. The other quantities are unchecked. No measured shift was compared for Ca. Measured with Sc alone, in other stacks: −0.05 V for a whole film of its oxide, with fixed charge taken out (Adachi et al., ECS Transactions 11(4), 157, 2007).", "limits": "There is no silicon channel, gate metal or fixed charge, and the layer was put at the interface by hand. The potentials have no explicit long-range electrostatics. PET-MAD's energies favour large dipoles more than r²SCAN's do, so it probably exaggerates differences between layers. The slab's free faces can set its gap. The melt's height is fixed by an assumed volume for each oxide, which the added thickness mostly repeats.", "note": "This is one small glass. Its step scatters from glass to glass by 0.6 to 1.2 V, depending on the layer, so only the mean of many is a prediction. A state's shares are as the DFT code divides it among the atoms, and another division would give other shares.", "zero_of_the_shifts": "The blank only adds HfO₂ to HfO₂, which should shift nothing, yet its vacuum step lies 0.26 ± 0.05 V from that of the stack with no layer, for an unknown cause. So the zero of these shifts is unsure by about that much, and those from the blank were mostly more negative than the measured ones.", "threshold_shift_of_all_cells_V": {"mean": -0.64, "standard_error": 0.078, "cells": 128, "mean_from_the_stack_with_no_layer": -0.376}, "r2SCAN": {"vacuum_step_hafnia_less_silica_eV": -1.382, "slab_gap_eV": 4.094, "highest_filled_state_shares": {"Si": 0.0, "O": 0.95, "Hf": 0.04, "Sc": 0.0, "Ca": 0.0}, "lowest_empty_state_shares": {"Si": 0.01, "O": 0.32, "Hf": 0.2, "Sc": 0.46, "Ca": 0.01}, "threshold_shift_V": -0.923, "largest_force_left_eV_per_angstrom": 0.101, "dopants": {"Ca": {"effective_coordination_number": 4.83, "oxygen_bond_angstrom": 2.36, "share_of_its_oxygens_on_Si": 0.52, "share_of_its_oxygens_on_Hf": 0.61}, "Sc": {"effective_coordination_number": 5.04, "oxygen_bond_angstrom": 2.076, "share_of_its_oxygens_on_Si": 0.56, "share_of_its_oxygens_on_Hf": 0.56}}, "Si_O_Si_bridges": 42, "oxygens_on_one_Si": 12, "O_O_bonds": 0}, "structure_from_the_learned_potentials": {"cell_angstrom": [10.5, 10.5, 29.0], "elements": "Si O Si Si Si O O Si O O Si O O O O O Si O Si O O O O Si O Si Si O O O O Si O O O Si Si Si O O O Si Si Si Si O Si O O O O O O Si O O Si O O O O O O O O O Si O O Si O O Hf Hf O O O O Hf O Hf O O O O O O O Hf O O O O Hf Hf O O O Hf Hf O O Hf Hf O O O Hf O O O O O O O Hf Hf O Hf O O O O O O O O Hf O Hf O Hf Hf O O Hf O Hf O Hf O Hf Hf O O Sc Sc Ca Ca O Ca Ca O Ca O O Ca O O O O", "tags": "00010100000110000111010101100011010000111011011010101100001101001110101121222121112211121121222212212221221122112221221111221112121121122122111111111111111111111", "positions_angstrom": [[4.517, 4.554, 6.412], [3.075, 4.313, 7.105], [4.161, 9.939, 6.429], [7.511, 6.938, 11.82], [8.043, 7.101, 6.495], [4.195, 0.522, 10.49], [4.951, 3.144, 5.756], [3.866, 0.668, 8.91], [1.1, 3.578, 8.772], [8.564, 9.489, 8.861], [5.426, 1.963, 6.773], [7.899, 0.412, 11.105], [9.349, 4.525, 13.22], [9.339, 2.092, 8.5], [1.422, 2.11, 6.665], [8.844, 5.83, 5.898], [1.598, 0.598, 7.246], [8.258, 7.012, 13.267], [4.235, 1.213, 11.969], [7.907, 8.264, 11.024], [9.036, 8.365, 6.557], [3.999, 5.176, 11.935], [6.899, 2.22, 7.338], [8.748, 5.729, 14.184], [2.257, 0.732, 8.724], [4.729, 6.392, 11.206], [8.608, 9.614, 10.456], [7.51, 6.721, 7.992], [4.508, 1.939, 8.126], [8.569, 0.456, 6.604], [0.818, 7.374, 11.856], [0.428, 8.976, 12.155], [5.689, 4.797, 7.519], [2.39, 3.984, 13.772], [2.621, 10.382, 6.21], [6.006, 6.187, 8.291], [9.541, 4.578, 6.614], [8.461, 1.982, 7.119], [3.542, 7.485, 11.115], [5.496, 6.063, 9.814], [2.035, 9.395, 12.14], [9.264, 9.726, 7.393], [3.759, 3.882, 12.868], [2.408, 7.759, 12.244], [1.624, 3.633, 7.219], [5.817, 1.284, 12.405], [7.411, 1.419, 12.291], [5.227, 0.574, 5.958], [5.943, 6.93, 12.129], [0.638, 4.596, 6.355], [3.599, 0.7, 13.351], [5.017, 7.252, 7.57], [10.383, 9.313, 13.611], [5.568, 8.486, 15.308], [9.304, 4.631, 8.247], [4.519, 5.859, 5.421], [5.155, 7.275, 5.944], [0.322, 10.137, 7.438], [8.026, 5.535, 11.174], [5.317, 6.92, 15.036], [6.736, 7.377, 5.56], [9.646, 6.431, 15.311], [4.384, 8.617, 5.523], [4.37, 9.854, 8.069], [10.144, 9.644, 10.924], [9.862, 3.669, 10.712], [8.719, 4.178, 11.721], [8.979, 3.137, 6.097], [2.643, 7.43, 13.788], [10.008, 3.449, 9.132], [3.676, 2.714, 11.746], [7.684, 2.969, 11.867], [3.783, 2.857, 22.059], [2.107, 6.638, 19.412], [9.026, 1.446, 21.573], [3.785, 1.484, 23.533], [2.036, 3.974, 21.756], [3.793, 0.035, 19.662], [0.284, 2.86, 22.054], [7.362, 2.57, 19.97], [5.537, 1.141, 19.487], [7.233, 5.312, 19.73], [5.532, 1.446, 21.573], [3.781, 6.744, 23.504], [3.77, 5.315, 19.113], [8.944, 2.542, 17.779], [7.084, 8.426, 16.151], [2.038, 9.231, 21.745], [5.497, 6.443, 19.441], [6.081, 5.12, 17.358], [7.284, 4.305, 23.577], [0.311, 0.147, 19.627], [3.78, 4.302, 23.579], [0.287, 8.114, 22.025], [5.532, 5.452, 23.143], [9.032, 3.972, 21.762], [2.189, 10.399, 17.734], [3.79, 9.54, 23.563], [9.037, 0.19, 23.151], [2.205, 2.839, 15.479], [5.532, 3.972, 21.767], [0.286, 4.305, 23.572], [7.286, 8.111, 22.029], [3.927, 3.567, 17.912], [0.283, 6.744, 23.497], [5.529, 6.699, 21.551], [3.794, 2.573, 19.802], [9.102, 6.482, 19.476], [5.541, 9.229, 21.748], [2.036, 6.704, 21.547], [1.975, 2.781, 17.891], [4.227, 9.198, 15.961], [7.281, 1.486, 23.534], [0.288, 9.542, 23.563], [0.286, 1.486, 23.524], [9.056, 1.11, 19.415], [3.788, 8.112, 22.026], [7.281, 6.745, 23.505], [7.345, 3.801, 18.39], [3.783, 7.835, 19.898], [8.837, 10.338, 17.771], [0.179, 2.655, 19.825], [9.028, 6.701, 21.548], [7.29, 9.541, 23.568], [8.889, 5.09, 17.82], [5.53, 7.775, 18.036], [0.281, 7.746, 19.894], [2.035, 5.452, 23.136], [7.288, 0.055, 19.797], [7.281, 2.858, 22.06], [0.519, 5.36, 19.139], [7.257, 9.151, 18.265], [9.033, 5.452, 23.138], [2.208, 7.68, 17.74], [7.34, 7.838, 19.916], [5.539, 0.19, 23.152], [2.04, 1.448, 21.571], [0.116, 3.746, 18.049], [9.036, 9.229, 21.746], [2.039, 0.19, 23.149], [8.843, 7.664, 17.89], [2.05, 1.159, 19.363], [3.801, 9.172, 18.037], [5.608, 10.344, 17.888], [3.363, 4.753, 16.303], [5.256, 5.063, 15.389], [7.838, 6.462, 16.582], [0.28, 9.125, 17.993], [8.287, 9.323, 14.322], [3.895, 2.168, 16.255], [2.194, 9.907, 14.467], [9.579, 2.38, 14.975], [1.028, 1.366, 15.032], [5.281, 1.04, 14.82], [5.73, 2.608, 18.023], [8.068, 1.141, 13.747], [1.654, 5.994, 15.187], [7.501, 5.092, 15.017], [4.973, 3.701, 13.933], [6.047, 9.468, 14.132], [0.523, 3.94, 16.042]]}, "structure_after_r2SCAN": {"cell_angstrom": [10.5, 10.5, 29.0], "elements": "Si O Si Si Si O O Si O O Si O O O O O Si O Si O O O O Si O Si Si O O O O Si O O O Si Si Si O O O Si Si Si Si O Si O O O O O O Si O O Si O O O O O O O O O Si O O Si O O Hf Hf O O O O Hf O Hf O O O O O O O Hf O O O O Hf Hf O O O Hf Hf O O Hf Hf O O O Hf O O O O O O O Hf Hf O Hf O O O O O O O O Hf O Hf O Hf Hf O O Hf O Hf O Hf O Hf Hf O O Sc Sc Ca Ca O Ca Ca O Ca O O Ca O O O O", "tags": "00010100000110000111010101100011010000111011011010101100001101001110101121222121112211121121222212212221221122112221221111221112121121122122111111111111111111111", "positions_angstrom": [[4.517, 4.554, 6.412], [3.075, 4.313, 7.105], [4.161, 9.939, 6.429], [7.726, 6.899, 11.836], [8.043, 7.101, 6.495], [4.242, 0.495, 10.475], [4.951, 3.144, 5.756], [3.866, 0.668, 8.91], [1.1, 3.578, 8.772], [8.564, 9.489, 8.861], [5.426, 1.963, 6.773], [8.176, 0.389, 11.188], [9.627, 4.465, 13.16], [9.339, 2.092, 8.5], [1.422, 2.11, 6.665], [8.844, 5.83, 5.898], [1.598, 0.598, 7.246], [8.548, 6.966, 13.244], [4.394, 1.181, 11.949], [8.082, 8.239, 11.046], [9.036, 8.365, 6.557], [4.155, 5.189, 11.944], [6.899, 2.22, 7.338], [9.077, 5.677, 14.12], [2.257, 0.732, 8.724], [4.92, 6.394, 11.251], [8.773, 9.579, 10.45], [7.51, 6.721, 7.992], [4.508, 1.939, 8.126], [8.569, 0.456, 6.604], [1.052, 7.367, 11.832], [0.632, 8.97, 12.06], [5.689, 4.797, 7.519], [2.651, 3.92, 13.744], [2.621, 10.382, 6.21], [6.006, 6.187, 8.291], [9.541, 4.578, 6.614], [8.461, 1.982, 7.119], [3.785, 7.535, 11.175], [5.602, 6.054, 9.829], [2.23, 9.414, 12.105], [9.264, 9.726, 7.393], [4.002, 3.853, 12.828], [2.611, 7.782, 12.261], [1.624, 3.633, 7.219], [5.989, 1.148, 12.34], [7.575, 1.375, 12.338], [5.227, 0.574, 5.958], [6.167, 6.86, 12.16], [0.638, 4.596, 6.355], [3.775, 0.727, 13.37], [5.017, 7.252, 7.57], [10.552, 9.35, 13.491], [5.86, 8.295, 15.193], [9.304, 4.631, 8.247], [4.519, 5.859, 5.421], [5.155, 7.275, 5.944], [0.322, 10.137, 7.438], [8.192, 5.485, 11.175], [5.477, 6.758, 14.94], [6.736, 7.377, 5.56], [10.001, 6.315, 15.256], [4.384, 8.617, 5.523], [4.37, 9.854, 8.069], [10.351, 9.547, 10.778], [9.943, 3.574, 10.713], [8.855, 4.124, 11.742], [8.979, 3.137, 6.097], [2.82, 7.496, 13.817], [10.008, 3.449, 9.132], [3.92, 2.706, 11.692], [7.802, 2.942, 11.956], [4.174, 2.61, 21.952], [2.513, 6.411, 19.306], [9.418, 1.199, 21.466], [4.177, 1.238, 23.426], [2.427, 3.728, 21.65], [4.172, -0.178, 19.546], [0.676, 2.614, 21.947], [7.754, 2.342, 19.851], [5.917, 0.948, 19.374], [7.624, 5.085, 19.676], [5.923, 1.2, 21.466], [4.172, 6.498, 23.397], [4.164, 5.102, 19.026], [9.312, 2.363, 17.647], [7.375, 8.206, 16.032], [2.43, 8.985, 21.638], [5.898, 6.233, 19.328], [6.512, 5.023, 17.298], [7.675, 4.059, 23.47], [0.671, -0.078, 19.515], [4.172, 4.056, 23.472], [0.678, 7.868, 21.918], [5.923, 5.206, 23.036], [9.423, 3.725, 21.655], [2.543, 10.177, 17.629], [4.181, 9.294, 23.456], [9.428, -0.056, 23.044], [2.535, 2.714, 15.389], [5.923, 3.726, 21.66], [0.677, 4.058, 23.465], [7.678, 7.865, 21.922], [4.26, 3.338, 17.839], [0.674, 6.498, 23.39], [5.92, 6.453, 21.444], [4.169, 2.341, 19.715], [9.506, 6.292, 19.383], [5.932, 8.983, 21.641], [2.427, 6.458, 21.44], [2.327, 2.565, 17.82], [4.58, 9.073, 15.885], [7.672, 1.24, 23.427], [0.679, 9.296, 23.456], [0.677, 1.239, 23.417], [9.428, 0.902, 19.296], [4.179, 7.866, 21.92], [7.672, 6.498, 23.398], [7.724, 3.624, 18.313], [4.152, 7.623, 19.785], [9.198, 10.146, 17.644], [0.543, 2.421, 19.727], [9.419, 6.454, 21.441], [7.682, 9.295, 23.461], [9.284, 4.912, 17.76], [5.903, 7.61, 17.962], [0.679, 7.532, 19.783], [2.426, 5.206, 23.029], [7.666, -0.166, 19.698], [7.672, 2.612, 21.953], [0.922, 5.142, 19.071], [7.62, 8.963, 18.172], [9.425, 5.206, 23.031], [2.581, 7.42, 17.594], [7.723, 7.611, 19.805], [5.93, -0.056, 23.045], [2.431, 1.202, 21.464], [0.49, 3.551, 17.981], [9.427, 8.983, 21.639], [2.43, -0.056, 23.042], [9.219, 7.494, 17.808], [2.411, 0.928, 19.266], [4.175, 8.972, 17.939], [5.988, 10.18, 17.776], [3.732, 4.568, 16.274], [5.616, 4.919, 15.343], [8.222, 6.291, 16.539], [0.649, 8.907, 17.894], [8.534, 9.278, 14.305], [4.22, 1.996, 16.173], [2.392, 9.86, 14.446], [9.827, 2.303, 15.006], [1.262, 1.288, 15.031], [5.568, 0.82, 14.775], [6.096, 2.46, 17.93], [8.161, 1.116, 13.833], [2.085, 5.965, 15.308], [7.821, 5.02, 14.937], [5.24, 3.642, 13.852], [6.329, 9.272, 14.008], [0.902, 3.849, 16.01]]}, "run_times": ["melt and quench of 2 cells with the learned potential PET-MAD, 64 runs (161 atoms): 2,062 to 7,058 s each on 4 vCPUs (AMD EPYC, Intel Xeon).", "r²SCAN relaxation, 128 runs (161 atoms): 92 to 856 s each on 16 vCPUs (AMD EPYC, Intel Xeon).", "HSE06 single point, 4 runs (161 atoms): 427 to 442 s each on 16 vCPUs (AMD EPYC)."]}